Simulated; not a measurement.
{"formula": "AgV2O6", "space_group": "C2/c", "property": "phonon spectrum", "method": {"name": "harmonic phonons by finite displacements in r²SCAN", "program": "Our DFT code for the forces and phonopy 4.13 for the interpolation, with our own scripts for the force constants and sums", "known_error": "In our tests of r²SCAN, 11 of 136 crystals with a measured structure had an imaginary mode, and in 7 crystals whose lowest mode was at 20i to 73i cm⁻¹, VASP's lay within 9 cm⁻¹ of it."}, "notes": ["The force constants are from frozen waves at 6 distinct wavevectors, on a superlattice that is at least 11 Å across.", "The LO–TO splitting is from Born charges and ε∞ found by perturbation theory in our DFT code with PBEsol+U, on the crystal as relaxed in PBEsol+U, with a U of 5 eV on Ag and 2.4 eV on V, so the longitudinal modes and the highest frequency are less sure than the rest.", "The optical frequencies at Γ are without the shift of the longitudinal modes.", "The zone's boundary is listed only where a wave doubles the cell.", "The dispersion's lines are in the reciprocal axes of the conventional cell, and run from Γ up to the wave that doubles the primitive cell. A point with * is interpolated, which is least sure for the lowest branches, and can make a real mode imaginary. At ζ = 0 the longitudinal modes have their shift for that direction.", "A negative frequency is an imaginary one.", "Wavevectors q are in the reciprocal axes of the conventional cell.", "The remaining notes are on the crystal's structure and ground state.", "r²SCAN can choose the wrong magnetic order, or give one to a crystal that really has none."], "caution": "Some of these results are doubtful; see the notes after them.", "structure": {"cell": {"a": 10.997, "b": 9.182, "c": 5.803, "beta": 113.76}, "sites": [["Ag", "4e", 0, 0.1055, 0.25], ["V", "8f", 0.212, 0.4111, 0.2328], ["O", "8f", 0.1191, 0.0839, 0.6338], ["O", "8f", 0.1525, 0.4936, 0.9319], ["O", "8f", 0.1607, 0.2426, 0.2067]], "relaxed_in": "r²SCAN", "starting_structure": "a calculated one from the Alexandria database"}, "values": {"has_imaginary_modes": true, "most_imaginary_frequency_cm-1": -129, "most_imaginary_at": "q = (1, 0, 0)", "highest_frequency_cm-1": 989, "optical_frequencies_at_gamma_cm-1": [59, 60, 64, 85, 89, 99, 108, 110, 126, 128, 154, 154, 183, 183, 189, 197, 198, 228, 233, 240, 242, 251, 255, 300, 302, 315, 322, 327, 329, 352, 352, 367, 369, 381, 399, 503, 527, 586, 591, 663, 665, 687, 744, 774, 827, 863, 868, 934, 935, 947, 950], "highest_longitudinal_frequency_at_gamma_cm-1": 986, "frequencies_at_zone_boundary_cm-1": {"q = (1, 0, 0)": [-129, -128, 29, 47, 63, 65, 82, 86, 87, 96, 105, 114, 124, 126, 134, 165, 169, 187, 194, 195, 214, 227, 244, 244, 257, 259, 307, 309, 323, 326, 336, 344, 354, 364, 368, 378, 392, 405, 511, 524, 581, 598, 661, 666, 691, 749, 751, 820, 860, 899, 922, 928, 944, 982], "q = (1, 0, 1/2)": [-129, -129, 57, 57, 74, 74, 90, 90, 101, 101, 117, 117, 152, 152, 164, 164, 177, 177, 210, 210, 218, 218, 229, 229, 253, 253, 305, 305, 308, 308, 338, 338, 362, 362, 368, 368, 405, 405, 535, 535, 557, 557, 703, 703, 729, 729, 804, 804, 857, 857, 935, 935, 963, 963], "q = (1/2, 1/2, 1/2)": [27, 27, 47, 57, 69, 73, 82, 88, 103, 105, 120, 122, 147, 152, 157, 158, 183, 197, 212, 218, 224, 225, 228, 240, 242, 255, 284, 293, 302, 307, 340, 350, 351, 353, 359, 365, 406, 408, 536, 536, 553, 555, 703, 709, 716, 720, 817, 836, 852, 861, 942, 950, 953, 956], "q = (1/2, 1/2, 0)": [27, 40, 40, 48, 54, 61, 72, 89, 90, 108, 110, 118, 120, 126, 141, 160, 183, 188, 190, 202, 222, 223, 238, 239, 244, 265, 309, 310, 312, 320, 343, 343, 351, 353, 367, 377, 386, 402, 506, 526, 584, 594, 663, 665, 695, 745, 804, 825, 849, 904, 930, 936, 959, 966], "q = (0, 0, 1/2)": [43, 43, 62, 62, 72, 72, 88, 88, 111, 111, 146, 146, 155, 155, 170, 170, 196, 196, 214, 214, 226, 226, 231, 231, 254, 254, 291, 291, 300, 300, 320, 320, 355, 355, 360, 360, 413, 413, 538, 538, 551, 551, 705, 705, 713, 713, 838, 838, 867, 867, 945, 945, 952, 952]}, "dispersion_cm-1": {"(ζ, 0, 0)": {"ζ = 0": [0, 0, 0, 59, 60, 64, 85, 89, 99, 108, 110, 126, 129, 154, 154, 183, 183, 189, 198, 200, 233, 239, 240, 242, 251, 255, 302, 302, 315, 324, 327, 329, 352, 352, 369, 371, 381, 399, 504, 527, 586, 591, 664, 665, 687, 744, 827, 863, 865, 868, 934, 935, 947, 971], "ζ = 1/2*": [-61, -20, 34, 44, 63, 69, 83, 90, 93, 99, 111, 114, 125, 129, 134, 161, 180, 187, 189, 198, 217, 234, 240, 244, 254, 269, 304, 306, 320, 328, 337, 345, 348, 354, 365, 378, 385, 403, 506, 526, 583, 595, 663, 665, 691, 744, 792, 838, 863, 891, 931, 932, 938, 979], "ζ = 1": [-129, -128, 29, 47, 63, 65, 82, 86, 87, 96, 105, 114, 124, 126, 134, 165, 169, 187, 194, 195, 214, 227, 244, 244, 257, 259, 307, 309, 323, 326, 336, 344, 354, 364, 368, 378, 392, 405, 511, 524, 581, 598, 661, 666, 691, 749, 751, 820, 860, 899, 922, 928, 944, 982]}, "(0, ζ, 0)": {"ζ = 0": [0, 0, 0, 60, 64, 69, 85, 89, 99, 108, 110, 126, 128, 154, 160, 183, 184, 189, 197, 198, 228, 237, 240, 243, 251, 255, 300, 302, 315, 322, 327, 329, 352, 354, 367, 369, 381, 399, 503, 527, 586, 591, 663, 665, 687, 747, 774, 827, 868, 916, 934, 947, 950, 986], "ζ = 1/2*": [-62, 27, 28, 43, 63, 68, 73, 76, 95, 105, 110, 113, 123, 129, 158, 163, 170, 188, 193, 198, 222, 231, 232, 244, 245, 256, 306, 312, 315, 317, 337, 344, 347, 360, 367, 380, 382, 401, 507, 526, 583, 594, 660, 666, 696, 749, 766, 841, 844, 909, 929, 938, 947, 989], "ζ = 1": [-129, -128, 29, 47, 63, 65, 82, 86, 87, 96, 105, 114, 124, 126, 134, 165, 169, 187, 194, 195, 214, 227, 244, 244, 257, 259, 307, 309, 323, 326, 336, 344, 354, 364, 368, 378, 392, 405, 511, 524, 581, 598, 661, 666, 691, 749, 751, 820, 860, 899, 922, 928, 944, 982]}, "(0, 0, ζ)": {"ζ = 0": [0, 0, 0, 59, 60, 64, 85, 89, 99, 108, 110, 126, 129, 154, 155, 183, 183, 189, 198, 198, 229, 233, 240, 242, 251, 255, 300, 302, 315, 322, 327, 329, 352, 352, 369, 379, 381, 399, 503, 527, 586, 591, 665, 687, 742, 744, 827, 863, 864, 868, 934, 935, 947, 955], "ζ = 1/6*": [-13, 25, 43, 48, 71, 71, 96, 97, 110, 111, 111, 123, 134, 156, 163, 170, 183, 192, 192, 201, 228, 233, 236, 242, 252, 260, 299, 303, 313, 320, 321, 326, 351, 353, 361, 375, 393, 402, 506, 528, 578, 585, 672, 690, 736, 745, 822, 862, 863, 868, 937, 939, 947, 954], "ζ = 1/4*": [-6, 35, 42, 54, 73, 73, 95, 101, 111, 114, 122, 133, 149, 158, 162, 170, 179, 190, 193, 202, 226, 232, 236, 245, 251, 260, 296, 302, 312, 314, 318, 324, 352, 354, 358, 370, 401, 406, 511, 531, 570, 579, 679, 693, 729, 743, 821, 858, 862, 870, 939, 943, 948, 953], "ζ = 1/2": [43, 43, 62, 62, 72, 72, 88, 88, 111, 111, 146, 146, 155, 155, 170, 170, 196, 196, 214, 214, 226, 226, 231, 231, 254, 254, 291, 291, 300, 300, 320, 320, 355, 355, 360, 360, 413, 413, 538, 538, 551, 551, 705, 705, 713, 713, 838, 838, 867, 867, 945, 945, 952, 952]}}, "density_of_states": {"bin_width_cm-1": 50, "percent_of_modes": [3, 10, 10, 11, 9, 5, 9, 8, 3, 0, 4, 3, 0, 3, 4, 1, 3, 3, 5, 3], "percent_imaginary": 2.4}, "mean_frequency_cm-1": null, "zero_point_energy_meV_per_atom": null, "vibrational_entropy_J_per_K_mol_atoms": null, "isochoric_heat_capacity_J_per_K_mol_atoms": null}, "ground_state": {"method": "r²SCAN", "program": "our DFT code", "energy_above_hull_meV_per_atom": 59, "magnetic_order": "antiferromagnetic"}, "notes_on_the_results": {"notes": ["There are imaginary modes at 2 of the 6 wavevectors that were calculated. The lowest calculated mode is 129i cm⁻¹ at the zone-boundary point q = (1, 0, 0). It has 71% of its kinetic energy on O and 27% on V. O moves furthest. So the crystal would distort at 0 K, unless zero-point motion prevents it. Heat can make such a structure stable, which harmonic phonons can't show.", "The sums over the modes don't count as values, since they need every mode to be real. With every imaginary mode, which is 2.4% of all, taken as a real one of the same size, the sums over the zone give a mean frequency of 372 cm⁻¹, a zero-point energy of 69.1 meV per atom, and at 298 K an entropy of 23.0 and a heat capacity of 18.6 J/(K·mol of atoms). The lowest gap in the spectrum runs from 273 to 284 cm⁻¹.", "The forces are those of its calculated antiferromagnetic order at 0 K.", "The remaining notes are on the crystal's structure and ground state.", "Another structure of this formula, one built by analogy with a form of CuV₂O₆, in space group P-1, lies 42 meV per atom below the crystal.", "Without a U, the gap in r²SCAN of a compound with moments on an open d shell can be several times too narrow."]}, "run_times": {"this_property": ["Our DFT code, r²SCAN single point, 125 runs (spin-polarised): from 37 s (18 atoms, 240 k-points) to 8.0 min (36 atoms, 120 k-points) on 16 vCPUs, summing to 6.7 h.", "Our DFT code, PBEsol+U single point, 4 runs (18 atoms, spin-polarised): from 17 s to 30 s (both of those: 36 k-points) on 4 vCPUs (Intel Xeon), summing to 84 s.", "Our DFT code, PBEsol+U single point, 2 runs (18 atoms, spin-polarised): 14 s (144 k-points) and 33 s (192 k-points) on 16 vCPUs.", "Our DFT code, PBEsol+U search for the lowest filling of the orbitals, 2 runs (18 atoms, 12 k-points, spin-polarised, light settings): 19 to 33 s each on 4 vCPUs (Intel Xeon).", "Our DFT code, PBEsol+U relaxation (18 atoms, 75 k-points, spin-polarised, 8 steps): 38 s on 16 vCPUs (Intel Xeon).", "Our DFT code, PBEsol+U single point with band energies, 2 runs (18 atoms, 144 k-points, spin-polarised): 15 s (bands at 33 k-points) and 96 s (bands at 162 k-points) on 16 vCPUs.", "Our DFT code, PBEsol+U DFPT permittivity and Born charges with their ground state (18 atoms, 144 k-points, further k-points of its own for the field's response, spin-polarised): 3.0 min on 16 vCPUs (Intel Xeon).", "phonopy, phonon spectrum and thermal properties from given force constants (18 atoms): 5 s on 4 vCPUs (AMD EPYC).", "phonopy, phonon density of states from given force constants (18 atoms): 2 s on 4 vCPUs (AMD EPYC).", "phonopy, phonon dispersion from given force constants (18 atoms): 1 s on 4 vCPUs (AMD EPYC).", "Together these used 109 vCPU-hours."]}}